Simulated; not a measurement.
{"formula": "Ba3NiTa2O9", "space_group": "P-3m1", "property": "the electronic and static permittivities, Born charges and optical vibrations at Γ", "method": {"name": "the dielectric response, starting from the crystal as relaxed in revPBE", "program": "our DFT code", "run_in": "revPBE", "as_run": ["Our DFT code calculated the response to a field and the vibrations at Γ by perturbation theory in revPBE, for the relaxed crystal, in its magnetic order and averaged over that order's domains."], "by_quantity": ["birefringence: revPBE, of the electrons alone, at long wavelengths; in size", "refractive index: revPBE, of the electrons alone, at long wavelengths"], "in_general": "Perturbation theory gives the electronic permittivity and, except in most magnets, the Born charges. Where it can't take the ground state's functional, another stands in. Harmonic vibrations give the ions' part. Against measurements, r²SCAN's electronic permittivity was typically 5% off (HSE06's 2%), at worst 31% high or 66% low, and the top frequency 3%. Across 120 crystals, r²SCAN's static permittivity was typically 4% off below 20, and 21% above. Our DFT code gives the electrons' response and force constants. A repeat uses VASP. Our own scripts take slopes where runs give only forces or Berry phases, impose symmetry and sum rules, find the modes, and apply Gonze and Lee's formulas."}, "notes": ["Our DFT code calculated the response to a field and the vibrations at Γ by perturbation theory in revPBE, for the relaxed crystal, in its magnetic order and averaged over that order's domains."], "values": {"electronic_permittivity": 5.3, "static_permittivity": 37.2, "refractive_index": 2.301, "birefringence": 0.01, "lowest_optical_vibration_at_Γ_in_cm⁻¹": 86, "highest_vibration_at_Γ_without_the_longitudinal_shift_in_cm⁻¹": 759, "highest_vibration_at_Γ_with_the_longitudinal_shift_in_cm⁻¹": 759}, "structure": {"cell": {"a": 5.84, "c": 7.185}, "sites": [["Ba", "1a", 0, 0, 0], ["Ba", "2d", "1/3", "2/3", 0.3386], ["Ni", "1b", 0, 0, 0.5], ["Ta", "2d", "1/3", "2/3", 0.8235], ["O", "3e", 0.5, 0, 0], ["O", "6i", 0.172, 0.828, 0.6757]], "relaxed_in": "revPBE", "starting_structure": "a measured one from the Crystallography Open Database"}, "notes_on_the_results": {"notes": ["Electronic permittivity ε∞, with the ions held: 5.31 in the plane of a and b and 5.26 along c, with a mean of 5.30. Well below the gap and above the vibrations, the mean gives a refractive index of 2.301, and the birefringence is 0.010, with the lower index for a field along c.", "Born charges in e, as means over directions: Ba1 +2.81 (principal values +2.47, +2.99 and +2.99), Ba2 +2.84, Ni +2.47, Ta +6.93, O1 −3.07 (principal values −5.44, −1.91 and −1.86), O2 −2.60 (principal values −4.13, −1.84 and −1.83).", "Static permittivity, with the ions free and the cell held: 40.2 in the plane of a and b and 31.0 along c, with a mean of 37.2. Of the 31.9 that the ions add to the mean, 11.5 comes from the vibration at 196 cm⁻¹ (kinetic energy 62% O and 31% Ta), 4.03 from that at 116 cm⁻¹ (63% Ba, 15% Ta and 13% O) and 3.06 from that at 262 cm⁻¹ (60% O and 33% Ta). The lowest vibration that adds 0.1 or more is at 86 cm⁻¹ (90% Ba), and adds 0.18. The polar vibrations' mean frequency, weighted by what each adds and taken over inverse squares, is 160 cm⁻¹.", "Optical vibrations at Γ, without the longitudinal shift, run from 86 to 759 cm⁻¹, and number 42. The lowest one's kinetic energy is 90% Ba, and the highest one's 100% O. With the field that a long polar wave brings, the highest frequency in any direction is 759 cm⁻¹."]}, "run_times": {"this_calculation": ["Our DFT code, revPBE DFPT Γ-point phonons, permittivity and Born charges with their ground state (30 atoms, 36 k-points, 144-point k-mesh for the field's response in a reduced basis, spin-polarised): 58 min on 16 vCPUs (AMD EPYC)."]}}